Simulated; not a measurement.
{"step": "CH3CC* → CH2CC* + H*", "face": "Mo₅Si₃(110)", "about": "Part of a network of reactions for the thermal atomic layer deposition of Mo5Si3 on itself. The slab was cut from the crystal at rev-vdW-DF2's lattice (a = 9.661, c = 4.905 Å), and is 6.8 Å thick, with its lowest 39% of atoms held and Si outermost. In rev-vdW-DF2 it had the lowest surface energy of 18 endings of 3 low-index faces that aren't polar, each in its smallest cell, at chemical potentials midway between those of the film's equilibria with its two neighbouring solids. In rev-vdW-DF2's tests of this slab with Cl, CO and an adatom, a finer k-mesh than the energies' moved an energy of adsorption by up to 0.01 eV (0.7%), a wider cell (where the site was the same) by 0.010 eV (0.5%), and more held layers by 0.11 eV (5.8%), where the percentages are of those energies' mean size.", "method": "Plane-wave PAW DFT in our DFT code. rev-vdW-DF2 made the structures and vibrations, from starts that learned potentials proposed, and r²SCAN+rVV10, optB88-vdW and RPBE are single points on those structures. optB88-vdW is close kin to rev-vdW-DF2, so their agreement shows little, and RPBE has no dispersion, so it binds large fragments too weakly. A star marks what is adsorbed. Each fragment is alone in its cell on a clean face, where a film that grows is crowded and rough. Energies are electronic, with no zero-point energy unless they say so. The slab is Mo30Si24, with its lowest 21 atoms held, in a cell of 1.01 nm² by 22.5 Å, with a dipole correction. Its k-mesh is 2×2 shifted for structures and 3×3 for energies, which are extrapolated from a Gaussian smearing of 0.2 eV. Each energy had a search for lower electronic states. rev-vdW-DF2's also tested for a magnet, and the other methods have spin only where it found one. Wavenumbers are with the slab held still, so by the reduced mass the stretch of a bond to one of its atoms is too low, by up to about half where that atom is much the lighter. Reactants and products are each at their lowest found, and apart, from runs that aren't among those timed here. Atoms count as bonded within 1.22 times the sum of their covalent radii plus 0.1 Å, and hollows of different stacking aren't told apart.", "search": "The learned potential PET-MAD began 18 scans and 40 guesses with the bonds half made, and refined the lowest, which it also tried at 24 other places. Another learned potential climbed from 32 copies of the lowest tops. DFT tried 3 of the lowest paths, and a lower one may exist. Moves between sites and conformers are taken to be faster than the step. One calculator jumped between all these structures, which is the likely cause of any warning on its trajectory's energy.", "known_errors": ["Against 15 barriers of small molecules on Ru, Rh, Ir and NiAl, derived from measurements (three are those of functionals that match molecular beams, one of them RPBE), the mean absolute error was 0.41 eV (46% of the mean size) in rev-vdW-DF2, 0.50 (55%) in r²SCAN+rVV10, 0.35 (39%) in optB88-vdW and 0.16 (18%) in RPBE. On average rev-vdW-DF2 put the 7 from the gas 0.56 eV (77%) too low, the 5 splittings on the surface 0.29 eV (31%) too low and the 3 recombinations 0.28 eV (22%) too high. In rev-vdW-DF2, 29 differences between them of over 0.2 eV (0.87 on average) were 58% off, and 86% had the right sign. So rev-vdW-DF2 missed our pass mark (0.2 eV and 25%, with differences under 50% off and 85% right in sign). RPBE met it. Trends between faces are barely tested. No measured case had a halogen, a precursor or a large ligand, or was on Mo or a silicide.", "A random 162 steps were searched again on PET-MAD alone, about three times as hard and from another seed. In rev-vdW-DF2 its top was over 0.1 eV lower (about 14% of a typical barrier) in 24, and that much higher in 11. Only 10 of the lower ones were converged saddles that lead to the products, and those were at most 0.5 eV lower.", "As a test of the program alone, VASP made r²SCAN+rVV10 single points on the same structures for 1099 steps of smaller fragments without spin. Its barriers differed from our DFT code's by a mean 0.004 eV (0.6% of their mean size), and by at most 0.03."], "outcome": "The top is a saddle that was converged on DFT's forces, with a negative curvature along its mode. DFT relaxations from its two sides gave the structures before and after it. Those could stop at 0.05 eV/Å, so either may be a shelf and no true minimum.", "top_above_the_reactants_eV": {"rev-vdW-DF2": 1.41, "r²SCAN+rVV10": 1.42, "optB88-vdW": 1.47, "RPBE": 1.59, "range": "0.18 eV, 12% of their mean size (0.06 eV without RPBE)"}, "reaction_energy_eV": {"rev-vdW-DF2": 0.34, "r²SCAN+rVV10": 0.33, "optB88-vdW": 0.37, "RPBE": 0.53, "range": "0.20 eV, 51% of their mean size (0.04 eV without RPBE)", "signs": "agree"}, "rates": {"about": "By transition-state theory, at kT/h over the highest in free energy of the top and the two sides, with no tunnelling, diffusion or count of equivalent paths. Where two fragments meet, a constant is per site, and is to be multiplied by both coverages. The adsorbate's atoms vibrate harmonically on a rigid slab, with imaginary modes and those under 50 cm⁻¹ raised to that, which understates the entropy of what is loosely bound.", "°C": [200, 300, 400], "forward": {"rev-vdW-DF2_zero_point_change_to_the_top_eV": -0.12, "rev-vdW-DF2_prefactor_over_the_top_at_300_°C_per_s": "5.5e+11", "log10_rate_constant_per_s": {"rev-vdW-DF2": [-1.9, 0.5, 2.1], "r²SCAN+rVV10": [-2.1, 0.3, 2.0], "optB88-vdW": [-2.6, -0.1, 1.7], "RPBE": [-3.9, -1.2, 0.8], "range": [2.0, 1.7, 1.3], "range_without_RPBE": [0.7, 0.6, 0.4]}}, "backward": {"rev-vdW-DF2_zero_point_change_to_the_top_eV": -0.04, "rev-vdW-DF2_prefactor_over_the_top_at_300_°C_per_s": "7.4e+12", "log10_rate_constant_per_s": {"rev-vdW-DF2": [1.8, 3.8, 5.2], "r²SCAN+rVV10": [1.6, 3.6, 5.0], "optB88-vdW": [1.5, 3.5, 4.9], "RPBE": [1.8, 3.8, 5.2], "range": [0.3, 0.3, 0.3], "range_without_RPBE": [0.3, 0.3, 0.3]}}}, "in_rev-vdW-DF2": {"apart": {"CH3CC*": "C to 2 Mo and 1 Si; C to 2 Mo", "CH2CC*": "C to 2 Mo and 1 Si; C to 2 Mo; C to 1 Mo", "H*": "H to 2 Mo"}, "along_the_path": {"before": {"eV_against_the_top_on_the_structures_mesh": -1.36, "parting_C3–H4_Å": 1.1, "bonded": "C to 2 Mo and 1 Si; C to 2 Mo"}, "top": {"eV_against_the_top_on_the_structures_mesh": 0.0, "parting_C3–H4_Å": 1.62, "bonded": "C to 2 Mo and 1 Si; C to 2 Mo; C to 1 Mo; H to 1 Mo and 1 Si"}, "after": {"eV_against_the_top_on_the_structures_mesh": -0.02, "parting_C3–H4_Å": 1.9, "bonded": "C to 2 Mo and 1 Si; C to 2 Mo; C to 1 Mo; H to 1 Mo and 1 Si"}}, "at_the_top": {"bonds_to_the_slab_Å": {"C1–Si(s)": [1.78], "C1–Mo(s)": [2.23, 2.27], "C2–Mo(s)": [2.12, 2.26], "C3–Mo(s)": [2.48], "H4–Si(s)": [1.79], "H4–Mo(s)": [1.85]}, "own_bonds_Å": {"C1–C2": 1.35, "C2–C3": 1.42, "C3–H5": 1.09, "C3–H6": 1.1}, "bader_charge_e": -1.67, "bader_charges_e": {"C1": -1.13, "C2": -0.31, "C3": -0.1, "H4": -0.25, "H5": 0.06, "H6": 0.06}, "work_function_eV": {"clean": 4.92, "with_it": 4.5}, "d_band_centre_of_the_bonded_atoms_when_clean_eV": -0.32, "largest_move_of_a_slab_atom_Å": 0.38, "wavenumbers_cm-1": "556i 203 293 326 360 395 489 518 563 874 1029 1055 1140 1411 1452 1577 2987 3076", "structure_Å": "C1 0.00 0.00 0.26; C2 -0.98 0.70 0.87; C3 -0.92 1.88 1.64; H4 -0.39 3.15 0.78; H5 -1.86 2.38 1.90; H6 -0.11 1.98 2.38; Si(s) 1.04 -0.93 -0.84; Mo(s) -0.05 2.06 -0.67; Mo(s) -1.94 -0.11 -0.84; Si(s) 0.60 4.43 0.04"}}, "run_times": ["a search for a fragment's poses with the learned potential PET-MAD (60 atoms): 346 s on 16 vCPUs (Intel Xeon).", "a search for a step's saddles with the learned potential PET-MAD (60 atoms): 622 s on 16 vCPUs (Intel Xeon).", "rev-vdW-DF2 search for a saddle and its ends in our DFT code, with the learned potential PET-MAD choosing the steps, 2 runs (60 atoms): 355 to 842 s each on 16 vCPUs (AMD EPYC, Intel Xeon).", "rev-vdW-DF2 relaxation of a slab in our DFT code (54 atoms): 20 s on 16 vCPUs (AMD EPYC).", "rev-vdW-DF2 single point on a slab in our DFT code, with a search for lower electronic states, 3 runs (54 to 60 atoms): 14 to 395 s each on 16 vCPUs (AMD EPYC, Intel Xeon).", "r²SCAN+rVV10 single point on a slab in our DFT code, with a search for lower electronic states, 2 runs (54 to 60 atoms): 105 to 212 s each on 16 vCPUs (Intel Xeon).", "optB88-vdW single point on a slab in our DFT code, with a search for lower electronic states, 2 runs (54 to 60 atoms): 19 to 31 s each on 16 vCPUs (AMD EPYC).", "RPBE single point on a slab in our DFT code, with a search for lower electronic states, 2 runs (54 to 60 atoms): 16 to 63 s each on 16 vCPUs (AMD EPYC, Intel Xeon).", "searches for saddles and their ends with a learned potential, and not DFT (60 atoms): 20 s on one shared H100.", "rev-vdW-DF2 force constants of an adsorbate by finite differences in our DFT code (60 atoms): 1,016 s on 16 vCPUs (Intel Xeon)."]}